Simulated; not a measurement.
{"formula": "YGe", "space_group": "I4_1/amd", "property": "magnetic ground state among collinear orders", "method": {"name": "r²SCAN", "program": "dft", "known_error": "On metals with no moment on V to Ni or in an f shell in our tests, it told rightly whether a magnet has a net moment or is an antiferromagnet in 4 of 7, gave moments to 7 of 18 that have no magnetic order, and made weak magnets' moments several times too large. Its competing phases and elements may have used any of our builds. Put on one zero, their energies agreed within 0.13 meV per atom in nine of ten, but about one magnetic run in fifty ended in another state."}, "notes": ["The moments are spins alone, and a site's is that within a sphere whose radius is about 0.4 of its atom's shortest bond.", "The polarisation is averaged over about 0.1 eV."], "caution": "Some of these results are doubtful; see the notes after them.", "structure": {"origin_choice": 2, "cell": {"a": 4.117, "c": 21.561}, "sites": [["Y", "8e", 0, 0.25, 0.0691], ["Ge", "8e", 0, 0.25, 0.2073]], "relaxed_in": "r²SCAN", "starting_structure": "a calculated one from the Alexandria database"}, "values": {"magnetic_order": "ferromagnetic", "kind_of_order_is_decided_in_this_method": false, "net_moment_μB_per_formula_unit": 0.16, "magnetisation_T": 0.042, "site_moments_μB": {"Y": 0.06}, "spin_polarisation_at_fermi_level_percent": 21, "list_of_orders": [{"order": "parallel spins", "energy_meV_per_magnetic_atom": 0}, {"order": "no moments", "energy_meV_per_magnetic_atom": 1.8}]}, "ground_state": {"method": "r²SCAN", "program": "dft", "energy_above_hull_meV_per_atom": 29}, "notes_on_the_results": {"notes": ["By their coarse meshes of k-points, the list's energies can be several meV off.", "The crystal lies 29 meV per atom above another structure of this formula, one from the Materials Project in space group Cmcm.", "The magnetic order is undecided, since the lowest states are too close to rank with confidence. The values are for one of them. DFT often gives a metal weak moments that the real one lacks, so this one's may not be real.", "No state is clearly lower than this one, of those found from seven collinear starts. The list's distances and energies, per Y, are from rougher runs with fewer k-points, on the structure relaxed from parallel spins. With the full k-points, and relaxed only where that promised a gain, the best other state lies 1.7 meV per Y higher. One rougher run, whose opposed spins are slight within the atomic spheres, ended 1.2 meV per Y above parallel spins, and isn't counted among the other states."]}}